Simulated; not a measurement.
{"formula": "PuCl4F", "space_group": "I4/m", "property": "refractive index and optical absorption", "method": {"name": "r²SCAN+rVV10 by independent particles, moved to HSE06's gap, without excitons, local fields, phonons or spin–orbit coupling", "program": "dft", "known_error": "We have no test on magnets, and in our tests on 54 other crystals with direct gaps over 1.2 eV, it missed the refractive index measured below the gap by 3% on average."}, "notes": ["Spin–orbit coupling, which is left out, splits a partly filled f shell, and may change the gap and this spectrum markedly.", "The onsets share the error of HSE06's gap. We have no test on such magnets, and in our tests on four magnetic dioxides of actinides HSE06 missed the measured gap by 0.3 eV on average.", "The remaining notes are on the crystal's structure and ground state.", "A partly filled 5f shell has several states in r²SCAN, and a calculation can end in one that is up to 0.1 eV per atom above the lowest, with another gap and another ranking of the magnetic orders.", "r²SCAN puts the filled 5f levels of plutonium too high and the empty ones too low, so the real gap may be much wider than r²SCAN's, as it was by 1.5 to 2 eV in our tests of three dioxides.", "r²SCAN+rVV10 can choose the wrong magnetic order, or give one to a crystal that really has none."], "caution": "Some of these results are doubtful; see the notes after them.", "values": {"refractive_index_at_long_wavelengths": 2.03, "electronic_permittivity": 4.13, "refractive_index_at_589_nm": 2.27, "refractive_index_at_589_nm_by_polarisation": {"across c": 2.49, "along c": 1.74}, "birefringence_at_long_wavelengths": 0.514, "birefringence_at_589_nm": 0.759, "abbe_number": null, "onset_of_direct_absorption_at_1_per_μm_eV": 2.31, "onset_above_band_gap_eV": 0.17, "onset_of_direct_absorption_at_10_per_μm_eV": 2.6, "direct_absorption_at_589_nm_per_μm": 0, "efficiency_of_an_ideal_solar_cell_0.5_μm_thick_by_direct_absorption_percent": 15.7}, "structure": {"cell": {"a": 8.502, "c": 4.433}, "sites": [["Pu", "2a", 0, 0, 0], ["Cl", "8h", 0.0779, 0.2788, 0], ["F", "2b", 0, 0, 0.5]], "relaxed_in": "r²SCAN+rVV10", "starting_structure": "a calculated one from the Alexandria database"}, "ground_state": {"method": "r²SCAN+rVV10", "program": "dft", "energy_above_hull_meV_per_atom": 121, "magnetic_order": "antiferromagnetic"}, "notes_on_the_results": {"notes": ["Every transition is moved up by 1.07 eV, which makes the least direct gap 2.19 eV, as in HSE06. The band gap in HSE06 is 2.13 eV, and without phonons nothing is absorbed between the two.", "The transition across r²SCAN+rVV10's least direct gap is forbidden or nearly so: its Kane energy 2|p|²/m is under 0.01 eV. The first transition at that point whose mean Kane energy is 1 eV or more lies 2.91 eV higher.", "Some polarisation reaches 1 per μm at 2.22 eV, and at 2.56 eV all of them do, a spread of 0.34 eV. By axis, it is first reached at 2.23 eV across c and 2.47 eV along c. In between, the strongest absorption falls back to 1.4 per μm, at 2.30 eV.", "Up to 9 eV, the mean ε₂, smoothed by 0.1 eV, has 6 peaks, of which the lowest in energy and the most prominent are 3.2 at 2.8 eV, 7.1 at 5.1 eV, 2.4 at 6.6 eV and 3.2 at 7.4 eV.", "The mean index rises by 0.4812 from 656 to 486 nm, for an Abbe number of 2.6, which doesn't count, since the crystal absorbs at or near those wavelengths.", "Sunlight (AM1.5G) offers 11.8 mA/cm² above the band gap of 2.13 eV, of which a film 500 nm thick on a mirror, with no reflection at its front, absorbs 9.3 by direct transitions. With only the radiative loss of a perfect absorber with that gap, a film's efficiency would be 15.7%.", "In a magnet one shift for all transitions is crude, and those within an ion's own shell, which colour many such crystals, are missing. Local fields would lower the index and the absorption most for light polarised perpendicular to its chains. With Pu, spin–orbit coupling could lower the edge by anything from almost nothing to about 1.2 eV, and no value from this spectrum is corrected for that. If p, d or f levels of Pu form a band edge, spin–orbit coupling mixes them, which can brighten a weak or forbidden transition, though not one that parity forbids, and can shrink the spread between polarisations. r²SCAN+rVV10 misplaces the f levels of Pu, so the transitions from or to them are unreliable.", "The order of its spins splits polarisations that the given structure makes alike, so the spread of the onsets is unsure, and the birefringence may owe something to that order.", "The remaining notes are on the crystal's structure and ground state.", "The ground state's moments on plutonium are the spins alone, without the orbital moments that spin–orbit coupling brings. The real moments on plutonium, and their order, may be quite different, or they may vanish."]}, "run_times": {"this_property": ["HSE06 single point with band energies (12 atoms, 36 k-points, bands at 8 k-points, spin-polarised): 41 min on 16 vCPUs (Intel Xeon).", "PBEsol+U single point, 2 runs (12 atoms, 12 k-points, spin-polarised): 7 to 14 s each on 4 vCPUs (Intel Xeon).", "PBEsol+U search for the lowest filling of the orbitals (12 atoms, 12 k-points, spin-polarised, light settings): 2.4 min on 4 vCPUs (Intel Xeon).", "HSE06 single point (12 atoms, 36 k-points, spin-polarised): 22 min on 16 vCPUs (Intel Xeon).", "r²SCAN+rVV10 single point with independent-particle optics, 2 runs (12 atoms, 180 k-points, spin-polarised): 3.6 min (1 k-point for the optics, 43 empty bands) and 21 min (82 empty bands, k·p interpolation between the k-points) on 16 vCPUs (Intel Xeon).", "Together these used 23 vCPU-hours."]}}